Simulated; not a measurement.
{"formula": "Y6RuZn5", "space_group": "Cmmm", "property": "electric field gradients and quadrupole couplings", "method": {"name": "r²SCAN", "program": "dft", "known_error": "In our tests on 74 crystals, 83 quadrupole couplings of various elements lay typically 10% from the measured ones, and within 25% four times in five, though small ones can be far off."}, "caution": "Some of these results are doubtful; see the notes after them.", "values": {"sites": null}, "structure": {"cell": {"a": 4.984, "b": 14.928, "c": 7.103}, "sites": [["Y", "4k", 0, 0, 0.2404], ["Y", "8n", 0, 0.3384, 0.2441], ["Ru", "2b", 0.5, 0, 0], ["Zn", "2c", 0.5, 0, 0.5], ["Zn", "4i", 0, 0.1707, 0], ["Zn", "4j", 0, 0.1676, 0.5]], "relaxed_in": "r²SCAN", "starting_structure": "a calculated one from the Alexandria database"}, "ground_state": {"method": "r²SCAN", "program": "dft", "energy_above_hull_meV_per_atom": 0, "magnetic_order": "none"}, "notes_on_the_results": {"notes": ["The gradients are for atoms at rest. Vzz is the tensor's principal value of largest size, in 10²¹ V/m², and η its asymmetry. C_Q is the size of eQVzz/h, for ⁶⁷Zn, which has spin 5/2 and Q = +122 mb (Stone, IAEA, INDC(NDS)-0833, 2021). A site's number counts its element's sites in the structure's order. None is given as a value, since a gradient at Zn didn't settle.", "At Zn1, Vzz = +0.44 along a and η = 0.52, so ⁶⁷Zn has C_Q = 1.30 MHz and its highest NQR line at 0.371 MHz. A coarser mesh of k-points changes it by 19%.", "The gradient at Zn2 didn't settle, since its Vzz of about +0.23 changes by 0.06 on a coarser mesh of k-points.", "At Zn3, Vzz = −0.199 along c and η = 0.28, so ⁶⁷Zn has C_Q = 0.587 MHz and its highest NQR line at 0.174 MHz. A coarser mesh of k-points changes it by 6%.", "Vzz at other sites: Y1 +2.92, Y2 −1.71, Ru +1.40.", "At another element's site that isn't called unsure, a coarser mesh of k-points may change the gradient by up to a quarter, or by 0.04 × 10²¹ V/m² where it is small."]}, "run_times": {"this_property": ["r²SCAN single point with electric field gradients (12 atoms, 756 k-points): 19 s on 16 vCPUs (AMD EPYC).", "r²SCAN single point with electric field gradients (12 atoms, 320 k-points): 21 s on 4 vCPUs (AMD EPYC).", "Together these used 6.5 vCPU-minutes."]}}